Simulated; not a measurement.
{"formula": "InPO4", "space_group": "Cmcm", "property": "point defect", "of": {"defect": "interstitial O"}, "method": {"name": "HSE06 supercell at one k-point, with the atoms held where r²SCAN left them after a search in PBEsol, and corrected for its size", "program": "VASP 6.6.1, with our DFT code for the band gap and the permittivities, and pydefect 0.10.1 for the correction", "known_error": "This sort of defect wasn't checked systematically, but donors' levels deeper than 0.1 eV were 0.3 eV from measured ones on average, and anion vacancies' 0.5 eV."}, "notes": ["Charges from 0 to −2 were calculated, in a supercell of 96 atoms whose images lie 10.7 Å apart. There, at one mean-value k-point, away from Γ, VASP relaxed nine defect structures with PBEsol, and then, with r²SCAN, the best at each charge that the defect held. A relaxation stops, often at its first step in the second functional, once it is predicted to gain under 4 meV more in the first or 8 meV in the second, and that gain is counted. One that runs out of steps may have up to 50 meV left. The size correction (after Kumagai and Oba) uses a static permittivity of 6.1 to 11.8 by axis.", "Only its likeliest places were calculated, so a lower one may have been missed. Only the nearest neighbours are listed, so longer bonds may be left out.", "The remaining notes are on the crystal's structure and ground state.", "The gap in r²SCAN is typically 20 to 30% too narrow, by our tests."], "caution": "Some of these results are doubtful; see the notes after them.", "values": {"host_band_gap_eV": 4.46, "stable_charges": [0, -2], "further_charges_may_be_stable": true, "transition_levels": [{"charges": "0/-2", "above_valence_band_eV": 3.37, "below_conduction_band_eV": 1.09}]}, "structure": {"cell": {"a": 5.334, "b": 8.029, "c": 6.813}, "sites": [["In", "4a", 0, 0, 0], ["P", "4c", 0, 0.3528, 0.25], ["O", "8f", 0, 0.2537, 0.0609], ["O", "8g", 0.239, 0.4666, 0.25]], "relaxed_in": "r²SCAN", "starting_structure": "a measured one from the Crystallography Open Database"}, "ground_state": {"method": "r²SCAN", "program": "our DFT code", "energy_above_hull_meV_per_atom": 0, "magnetic_order": "none"}, "notes_on_the_results": {"notes": ["VASP then ran HSE06 on three of the defect's structures and on the perfect cell, with the atoms held. Those are the states that were stable in r²SCAN or might become so, and the hybrid hasn't tested any other charge. The valence-band top is the perfect cell's highest level, moved by r²SCAN's step from its k-point to the true top, and the gap of 4.5 eV is HSE06's by our DFT code.", "As the Fermi level rises through the gap, the defect's charge goes from 0 to −2. (0/−2) lies 3.37 eV above the valence-band top and 1.09 eV below the conduction-band bottom. It takes more than one electron at once (negative U), and there the charge −1 lies 0.73 eV higher. No positive state was found to be stable in the gap.", "Counting from the valence-band top, the study from r²SCAN's energies, in the same gap, has (0/−2) at 3.22 eV.", "At a charge of −2, it has 1 P at 1.66 Å and 2 In at 2.16 Å. At a charge of 0, it has 1 O at 1.46 Å and 1 P at 1.58 Å.", "At a charge of 0, HSE06 leaves a force of 1.1 eV/Å, net of any in the perfect cell, on an atom, so that state might gain up to some tenths of an eV by relaxing.", "No run was made at a positive charge, since the search stops where PBEsol shows no level of the defect's own for more holes, so such a state isn't ruled out.", "HSE06 often makes so wide a gap too narrow, by a few tenths of an eV or, in the widest, by over 2 eV, so levels may lie further from one edge or both than is given, and one just inside the true gap may be missed."]}, "run_times": {"this_property": ["Our DFT code, r²SCAN single point (12 atoms, 60 k-points): 4 s on 4 vCPUs (AMD EPYC).", "Our DFT code, HSE06 single point with band energies (12 atoms, 48 k-points, bands at 1 k-point): 19 s on 16 vCPUs (AMD EPYC).", "Our DFT code, r²SCAN single point with band energies (12 atoms, 180 k-points, bands at 4 k-points): 6 s on 4 vCPUs (AMD EPYC).", "Our DFT code, r²SCAN DFPT Γ-point phonons, permittivity and Born charges with their ground state (12 atoms, 60 k-points, further k-points of its own for the field's response): 15 s on 16 vCPUs (AMD EPYC).", "pydefect, finite-size charge corrections, 8 runs: 2 to 3 s each on 4 vCPUs (AMD EPYC), summing to 18 s.", "Its runs, timed or not, include those on the perfect crystal, and the semilocal search for the defect's structures."]}}